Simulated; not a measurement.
{"formula": "CsZnGaBr4", "space_group": "P2_1/m", "property": "Bader charges", "method": {"name": "r²SCAN+rVV10, with Bader's analysis of the density", "program": "our DFT code", "known_error": "In our tests on over 100 crystals, our DFT code's and VASP's mean charges of an element differed by 0.01 e in the median, and by about 0.3 e at most, in perchlorates, where our DFT code's match a calculation with all the electrons."}, "notes": ["A Bader charge is not an oxidation state: in a salt it's usually smaller, and in an alloy it also counts how the atoms share the space.", "Our own script averages the atoms' charges, and gives any maximum of the density on a bond between two like atoms of a non-metal or metalloid to those atoms.", "The remaining notes are on the crystal's structure and ground state.", "The gap of a halide in r²SCAN+rVV10 is typically 25 to 35% too narrow, by our tests."], "caution": "The crystal's structure or ground state is in some doubt; see the notes after the results.", "values": {"mean_charges_e": {"Cs": 0.86, "Zn": 1.01, "Ga": 0.67, "Br": -0.64}, "mean_basin_volumes_Å3": {"Cs": 38.4, "Zn": 13.1, "Ga": 25.4, "Br": 37.6}}, "structure": {"cell": {"a": 6.336, "b": 7.485, "c": 10.572, "beta": 115.05}, "sites": [["Cs", "2e", 0.1864, 0.25, 0.4144], ["Zn", "2e", 0.6782, 0.25, 0.8004], ["Ga", "2e", 0.3493, 0.25, 1.013], ["Br", "2e", 0.8568, 0.25, 0.6425], ["Br", "2e", 0.9186, 0.25, 0.0471], ["Br", "4f", 0.5628, 0.0147, 0.2537]], "relaxed_in": "r²SCAN+rVV10", "starting_structure": "a calculated one from the Alexandria database"}, "ground_state": {"method": "r²SCAN+rVV10", "program": "our DFT code", "energy_above_hull_meV_per_atom": 53, "magnetic_order": "none"}, "notes_on_the_results": {"notes": ["The remaining notes are on the crystal's structure and ground state.", "The crystal's relaxation moved far from the starting structure."]}, "run_times": {"this_property": ["Our DFT code, r²SCAN+rVV10 single point with Bader charges (14 atoms, 90 k-points): 28 s on 16 vCPUs (Intel Xeon)."]}}